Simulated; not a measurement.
{"formula": "HgPtAsO6", "space_group": "P-31c", "property": "band gap", "method": {"name": "HSE06, without phonons or spin–orbit coupling", "program": "dft", "known_error": "In our tests HSE06 and r²SCAN disagreed on which magnets are half-metals, as on Co₂MnSi and Co₂FeSi, and we have no test of one spin's gap against measurement."}, "notes": ["HSE06 exaggerates a metal's splitting of the spins, and can make a half-metal of one that really has no such gap, or no moments.", "The calculation keeps the crystal's symmetry, so it could miss a gap that needs orbitals or charges to order, or atoms to pair.", "Spin–orbit coupling, which is left out, can open a gap in a partly filled 4d or 5d shell.", "The remaining notes are on the crystal's structure and ground state.", "Without a U, r²SCAN can turn an insulating oxide or halide with moments into a metal.", "r²SCAN can give a metal moments that are too large, or that the real one lacks, and can choose the wrong order."], "caution": "The crystal's structure or ground state is in some doubt; see the notes after the results.", "structure": {"cell": {"a": 5.065, "c": 9.773}, "sites": [["Hg", "2b", 0, 0, 0], ["Pt", "2c", "1/3", "2/3", 0.25], ["As", "2d", "2/3", "1/3", 0.25], ["O", "12i", 0.0188, 0.3826, 0.6432]], "relaxed_in": "r²SCAN", "starting_structure": "a calculated one from the Alexandria database"}, "values": {"band_gap_eV": 0.0, "gap_of_one_spin_eV": 2.98, "sizes_of_the_largest_moments_within_atomic_spheres_μB": {"Pt": 0.25, "O": 0.11}}, "ground_state": {"method": "r²SCAN", "program": "dft", "energy_above_hull_meV_per_atom": 58, "band_gap_eV": 0.0, "band_gap_with_spin_orbit_eV": 0.0, "magnetic_order": "ferromagnetic", "kind_of_order_is_decided_in_this_method": false}, "notes_on_the_results": {"notes": ["The bands touch, cross or nearly do, so any gap is under 0.05 eV.", "The band edges aren't followed once the gap has closed, so how far the bands overlap or have crossed is unknown.", "It is a half-metal in HSE06: the majority spin has a gap of 2.98 eV, with the Fermi level about 0.5 eV above the gap's lower edge.", "In r²SCAN it isn't a half-metal.", "The remaining notes are on the crystal's structure and ground state.", "The magnetic order is undecided, since the lowest states are too close to rank with confidence.", "Spin–orbit coupling takes the ground state's density of states at the Fermi level from 0.20 to 0.43 per eV per atom."]}, "run_times": {"this_property": ["HSE06 single point with band energies (18 atoms, 75 k-points, bands at 10 k-points, spin-polarised): 78 s on 16 vCPUs (AMD EPYC).", "PBEsol+U single point (18 atoms, 12 k-points, spin-polarised): 17 s on 4 vCPUs (Intel Xeon).", "HSE06 single point (18 atoms, 75 k-points, spin-polarised): 52 s on 16 vCPUs (AMD EPYC).", "Together these used 36 vCPU-minutes."]}}